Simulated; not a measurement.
{"formula": "Ba2YCu4O8", "space_group": "Cmmm", "property": "relaxed structure and ground state", "method": {"name": "BLYP", "program": "dft", "in_general": "The crystal is relaxed with density functional theory in a plane-wave PAW code, using BLYP, a GGA functional, with spin. DFT starts from a learned potential's guess (PET-MAD or PET-OMat) where that lies near the starting structure, and from the starting structure too where the guess goes far. A few collinear magnetic orders are tried wherever a moment survives, and the relaxation keeps the starting symmetry unless such an order lowers it. All this is at 0 K, for perfectly ordered crystals, without zero-point energy, spin–orbit coupling, a Hubbard U or long-range dispersion forces."}, "structure": {"cell": {"a": 3.927, "b": 28.203, "c": 3.925}, "sites": [["Ba", "4i", 0, 0.1359, 0], ["Y", "2a", 0, 0, 0], ["Cu", "4j", 0, 0.2868, 0.5], ["Cu", "4j", 0, 0.4396, 0.5], ["O", "4i", 0, 0.4487, 0], ["O", "4j", 0, 0.0511, 0.5], ["O", "4j", 0, 0.2191, 0.5], ["O", "4j", 0, 0.3527, 0.5]], "relaxed_in": "BLYP", "starting_structure": "a measured one from the Crystallography Open Database", "before_relaxation": {"space_group": "Cmmm", "cell": {"a": 3.871, "b": 27.231, "c": 3.84}, "sites": [["Ba", "4i", 0, 0.135, 0], ["Y", "2a", 0, 0, 0], ["Cu", "4j", 0, 0.287, 0.5], ["Cu", "4j", 0, 0.4386, 0.5], ["O", "4i", 0, 0.4475, 0], ["O", "4j", 0, 0.0521, 0.5], ["O", "4j", 0, 0.2182, 0.5], ["O", "4j", 0, 0.3544, 0.5]]}}, "values": {"volume_Å3_per_atom": 14.49, "density_g_per_cm3": 5.7, "formation_energy_eV_per_atom": -1.78, "band_gap_eV": 0.0, "magnetic_order": "none"}, "measured": ["Measured at 295 K: a = 3.871 Å, b = 27.231 Å and c = 3.840 Å (Lightfoot et al., Acta Crystallographica C, 1991; COD 1000031). The relaxed volume is 7.4% larger. In the measured cell, the relaxed fractional coordinates put every atom within 0.05 Å of its measured place."], "notes_on_the_results": {"notes": ["Relaxed Ba₂YCu₄O₈: space group Cmmm, 15 atoms in the primitive cell, 14.49 Å³ per atom, 5.70 g/cm³", "Neighbours: Ba has 10 O (4 at 2.79, 2 at 3.06 and 4 at 3.09 Å). Y has 8 O at 2.44 Å [YO₈ cube]. Cu1 has 4 O (1 at 1.86, 1 at 1.91 and 2 at 1.97 Å) [CuO₄ square, angles 85 to 95°]. Cu2 has 5 O (4 at 1.98 and 1 at 2.45 Å) [CuO₅ square pyramid]. O1 and O2 have 2 Cu at 1.98 Å (165° apart), 2 Y at 2.44 Å and 2 Ba at 3.09 Å. O3 has 3 Cu (1 at 1.91 and 2 at 1.97 Å) and 2 Ba at 3.06 Å. O4 has 2 Cu at 1.86 and 2.45 Å (180° apart) and 4 Ba at 2.79 Å. The shortest Cu–Cu distance is 2.86 Å, Y–Cu 3.26 Å, Ba–Cu 3.50 Å, Ba–Y 3.83 Å, Ba–Ba 3.93 Å and Y–Y 3.93 Å.", "Formation energy: −1.780 eV per atom, from bcc Ba (space group Im-3m), hcp Y (space group P6_3/mmc), fcc Cu (space group Fm-3m) and O₂ molecules.", "Magnetism: no moments. No lower state came from starting with parallel or opposed spins.", "Band gap (BLYP): none, so it is a metal. The density of states at the Fermi level, averaged over about 0.1 eV, is 0.24 per eV per atom."]}, "run_times": {"this_calculation": ["BLYP single point, 12 runs: from 8 s (15 atoms, 96 k-points, light settings) to 31 s (30 atoms, 48 k-points, spin-polarised, light settings) on 4 vCPUs (AMD EPYC), summing to 3.6 min.", "BLYP single point, 2 runs (30 atoms, spin-polarised, light settings): 14 s (60 k-points) and 18 s (96 k-points) on 16 vCPUs (AMD EPYC).", "BLYP relaxation (15 atoms, 196 k-points, 7 steps): 14 s on 16 vCPUs (Intel Xeon).", "BLYP single point with band energies (15 atoms, 196 k-points, bands at 204 k-points): 10 s on 16 vCPUs (AMD EPYC).", "Together these used 29 vCPU-minutes."]}}